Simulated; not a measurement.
{"material": "amorphous SiO₂/largely crystalline HfO₂ with an oxide layer of 75% Sc and 25% Ga", "family": "dipole layers between amorphous silica and largely crystalline hafnia", "design": {"dopant": "Ga", "codopant": "Sc", "share": 75}, "added_cations_1e14_per_cm2": {"Ga": 1.81, "Sc": 5.44}, "method": "Learned potentials made this structure. NEP89 quenched the two films, and PET-MAD relaxed them, and then, with every mass set to 25 u, melted the middle of the stack at 5000 K, held it at 3200 K for 4.5 ps, cooled it to 1400 K in 9 ps and then to 100 K, and relaxed it. r²SCAN at 500 eV (PAW, Γ point, dipole correction) then relaxed it for up to 12 steps, towards 0.12 eV/Å. Atoms tagged 0 stayed where the potentials put them, and those tagged 2 moved as one body. The undoped stacks' and crystalline oxides' values were calculated beforehand in the DFT code, with the same PAW files. A threshold shift is the vacuum step of a blank, which is the same stack with a layer of HfO₂, less this stack's.", "check_against_measurements": "This method missed its check: for six elements, differences between mean shifts were 0.32 V off, where 0.25 was allowed and predicting no change gives 0.44. That supports a large change's direction, and not its size. The other quantities are unchecked. No measured shift was compared for Ga. Measured with Sc alone, in other stacks: −0.05 V for a whole film of its oxide, with fixed charge taken out (Adachi et al., ECS Transactions 11(4), 157, 2007).", "limits": "There is no silicon channel, gate metal or fixed charge, and the layer was put at the interface by hand. The potentials have no explicit long-range electrostatics. PET-MAD's energies favour large dipoles more than r²SCAN's do, so it probably exaggerates differences between layers. The slab's free faces can set its gap. The melt's height is fixed by an assumed volume for each oxide, which the added thickness mostly repeats.", "note": "This is one small glass. Its step scatters from glass to glass by 0.6 to 1.2 V, depending on the layer, so only the mean of many is a prediction. A state's shares are as the DFT code divides it among the atoms, and another division would give other shares.", "zero_of_the_shifts": "The blank only adds HfO₂ to HfO₂, which should shift nothing, yet its vacuum step lies 0.26 ± 0.05 V from that of the stack with no layer, for an unknown cause. So the zero of these shifts is unsure by about that much, and those from the blank were mostly more negative than the measured ones. This layer's mean shift is negative from the blank and positive from the stack with no layer, so the calculation doesn't show which way it moves a threshold.", "threshold_shift_of_all_cells_V": {"mean": -0.206, "standard_error": 0.065, "cells": 125, "mean_from_the_stack_with_no_layer": 0.062}, "r2SCAN": {"vacuum_step_hafnia_less_silica_eV": -0.925, "slab_gap_eV": 4.288, "highest_filled_state_shares": {"O": 0.95, "Si": 0.0, "Hf": 0.04, "Sc": 0.01, "Ga": 0.0}, "lowest_empty_state_shares": {"O": 0.25, "Si": 0.02, "Hf": 0.11, "Sc": 0.62, "Ga": 0.0}, "threshold_shift_V": -0.999, "largest_force_left_eV_per_angstrom": 0.084, "dopants": {"Ga": {"effective_coordination_number": 4.01, "oxygen_bond_angstrom": 1.891, "share_of_its_oxygens_on_Si": 0.0, "share_of_its_oxygens_on_Hf": 1.0}, "Sc": {"effective_coordination_number": 5.03, "oxygen_bond_angstrom": 2.078, "share_of_its_oxygens_on_Si": 0.5, "share_of_its_oxygens_on_Hf": 0.55}}, "Si_O_Si_bridges": 42, "oxygens_on_one_Si": 12, "O_O_bonds": 0}, "structure_from_the_learned_potentials": {"cell_angstrom": [10.5, 10.5, 29.0], "elements": "O O O O O Si O Si O O O O Si O Si O Si O Si O O O O Si O Si Si Si O Si O O O Si O Si Si O Si Si O O Si O O Si O Si O O O O O O O Si Si O O O O Si O O O O O O Si O O Si O O O O Hf O Hf Hf Hf Hf O O O O O O O Hf O O O O O O Hf O Hf Hf O O O O O O Hf O O O O Hf O Hf O O O Hf O Hf O O O O Hf O O O O O Hf Hf Hf O O Hf Hf O O Hf O Hf Hf Hf O O O Sc O O Sc O Sc O O Sc Sc O Sc Ga O O Ga O", "tags": "11101000101010011001111111101001000111111101001000110011101000000100001011211122222121222121112122121111212211212121222222112212221211111211211211111111111111111111", "positions_angstrom": [[5.717, 1.094, 10.606], [2.337, 7.685, 10.02], [4.582, 5.982, 12.176], [7.817, 4.798, 8.202], [4.42, 3.134, 14.714], [1.522, 1.25, 6.452], [5.402, 3.393, 7.945], [4.64, 0.647, 6.583], [9.003, 8.728, 13.225], [2.52, 8.545, 5.632], [3.994, 4.595, 9.986], [1.077, 5.396, 6.932], [5.071, 10.462, 9.599], [9.558, 6.74, 8.164], [8.636, 4.002, 7.046], [9.044, 4.195, 13.148], [1.921, 7.321, 11.534], [3.071, 0.876, 6.338], [10.462, 2.067, 8.805], [2.873, 8.064, 12.63], [3.659, 3.658, 12.34], [7.394, 6.848, 9.695], [8.242, 1.017, 11.577], [8.62, 4.242, 14.782], [0.003, 10.339, 11.543], [9.77, 8.893, 11.808], [7.139, 8.221, 10.513], [1.106, 8.886, 6.349], [8.917, 5.526, 15.725], [4.436, 5.568, 5.95], [0.708, 10.421, 5.889], [0.136, 2.328, 10.436], [4.964, 9.688, 5.949], [10.241, 6.297, 6.744], [1.336, 2.779, 5.846], [7.404, 8.867, 13.5], [3.511, 5.026, 11.463], [9.369, 0.836, 9.148], [6.877, 1.918, 11.45], [9.633, 0.989, 10.752], [2.05, 5.697, 11.57], [9.205, 5.212, 10.53], [2.011, 4.146, 6.478], [8.654, 8.818, 10.638], [1.316, 8.785, 7.976], [4.153, 4.334, 8.43], [1.708, 2.888, 13.99], [5.995, 3.208, 6.421], [0.04, 7.7, 5.966], [4.352, 5.691, 7.571], [7.057, 5.425, 12.308], [9.551, 8.07, 16.337], [7.597, 3.036, 6.315], [9.241, 5.176, 6.077], [3.473, 9.973, 9.767], [3.236, 2.734, 13.637], [8.264, 4.552, 11.736], [9.753, 3.099, 7.787], [6.598, 8.272, 12.119], [5.626, 4.54, 5.556], [3.855, 8.33, 7.87], [4.02, 8.399, 6.241], [4.667, 7.1, 5.504], [5.421, 1.825, 5.817], [1.115, 1.322, 7.997], [6.072, 9.171, 9.729], [2.792, 3.655, 7.832], [5.012, 0.698, 8.167], [2.661, 8.774, 8.893], [3.067, 4.83, 5.436], [7.544, 3.305, 10.892], [8.626, 5.834, 9.132], [5.758, 0.196, 19.885], [7.383, 10.345, 17.896], [2.208, 1.921, 23.562], [1.169, 10.37, 14.557], [4.058, 9.443, 19.377], [7.609, 2.478, 18.23], [7.458, 8.319, 23.135], [2.207, 5.732, 22.04], [0.458, 8.32, 23.138], [0.458, 3.068, 23.137], [7.458, 6.846, 21.747], [9.171, 0.099, 19.867], [0.457, 9.57, 21.553], [0.569, 10.21, 18.012], [0.459, 1.597, 21.748], [5.709, 7.174, 23.561], [0.458, 4.32, 21.555], [5.38, 4.457, 16.205], [9.206, 9.613, 23.509], [1.904, 7.983, 16.49], [2.269, 5.423, 19.948], [2.302, 3.013, 19.268], [9.207, 1.921, 23.561], [9.657, 0.536, 16.177], [3.959, 8.319, 23.139], [7.457, 1.596, 21.747], [5.725, 1.456, 18.214], [5.707, 5.732, 22.039], [6.731, 7.959, 14.668], [5.586, 2.916, 19.79], [5.672, 5.471, 19.92], [7.04, 10.368, 13.89], [2.208, 7.172, 23.564], [5.725, 8.172, 19.882], [5.707, 0.483, 22.037], [9.208, 7.172, 23.563], [9.392, 8.005, 19.291], [2.343, 8.099, 19.217], [3.956, 4.318, 21.556], [0.584, 9.062, 19.608], [7.457, 9.57, 21.552], [0.522, 1.828, 15.241], [3.956, 9.569, 21.554], [3.594, 1.18, 13.28], [2.205, 9.614, 23.512], [2.207, 0.484, 22.038], [0.458, 6.847, 21.748], [9.208, 0.484, 22.036], [5.708, 1.923, 23.562], [5.707, 4.364, 23.514], [3.846, 0.592, 18.208], [9.072, 5.106, 19.62], [7.458, 3.068, 23.138], [3.958, 1.596, 21.749], [0.563, 5.824, 17.936], [3.957, 6.845, 21.751], [7.456, 4.319, 21.554], [2.205, 4.363, 23.514], [9.174, 1.128, 18.05], [9.208, 5.733, 22.039], [7.217, 4.12, 19.4], [6.748, 5.145, 17.614], [4.904, 5.822, 14.811], [0.499, 9.312, 16.178], [3.943, 4.18, 19.363], [9.207, 4.362, 23.511], [2.131, 0.141, 19.964], [7.553, 9.082, 19.464], [5.708, 9.614, 23.511], [0.56, 4.32, 19.383], [9.058, 6.558, 17.407], [3.958, 3.068, 23.139], [1.665, 1.844, 16.74], [4.487, 9.374, 14.422], [5.754, 0.794, 16.226], [5.596, 6.876, 18.369], [9.486, 3.047, 15.403], [7.328, 7.719, 17.783], [6.243, 9.284, 16.334], [3.874, 5.714, 17.763], [4.896, 7.449, 13.624], [4.644, 3.184, 17.546], [0.386, 7.744, 11.776], [2.815, 9.861, 13.571], [5.471, 0.984, 14.295], [4.803, 8.624, 17.553], [5.667, 4.425, 13.245], [2.249, 6.764, 17.823], [10.297, 2.606, 18.72], [6.197, 2.354, 12.845], [2.143, 1.358, 18.435], [6.966, 4.012, 14.94]]}, "structure_after_r2SCAN": {"cell_angstrom": [10.5, 10.5, 29.0], "elements": "O O O O O Si O Si O O O O Si O Si O Si O Si O O O O Si O Si Si Si O Si O O O Si O Si Si O Si Si O O Si O O Si O Si O O O O O O O Si Si O O O O Si O O O O O O Si O O Si O O O O Hf O Hf Hf Hf Hf O O O O O O O Hf O O O O O O Hf O Hf Hf O O O O O O Hf O O O O Hf O Hf O O O Hf O Hf O O O O Hf O O O O O Hf Hf Hf O O Hf Hf O O Hf O Hf Hf Hf O O O Sc O O Sc O Sc O O Sc Sc O Sc Ga O O Ga O", "tags": "11101000101010011001111111101001000111111101001000110011101000000100001011211122222121222121112122121111212211212121222222112212221211111211211211111111111111111111", "positions_angstrom": [[5.738, 0.978, 10.576], [2.346, 7.636, 9.972], [4.47, 5.837, 12.141], [7.817, 4.798, 8.202], [4.262, 2.927, 14.557], [1.522, 1.25, 6.452], [5.402, 3.393, 7.945], [4.64, 0.647, 6.583], [8.953, 8.639, 13.135], [2.52, 8.545, 5.632], [3.982, 4.54, 9.976], [1.077, 5.396, 6.932], [5.059, 10.405, 9.559], [9.558, 6.74, 8.164], [8.636, 4.002, 7.046], [8.925, 3.956, 13.021], [1.858, 7.229, 11.448], [3.071, 0.876, 6.338], [10.462, 2.067, 8.805], [2.816, 7.917, 12.566], [3.498, 3.504, 12.227], [7.379, 6.816, 9.64], [8.264, 1.016, 11.571], [8.477, 3.948, 14.64], [-0.014, 10.288, 11.482], [9.731, 8.85, 11.726], [7.112, 8.195, 10.418], [1.106, 8.886, 6.349], [8.792, 5.24, 15.532], [4.436, 5.568, 5.95], [0.708, 10.421, 5.889], [0.144, 2.305, 10.431], [4.964, 9.688, 5.949], [10.241, 6.297, 6.744], [1.336, 2.779, 5.846], [7.336, 8.738, 13.37], [3.391, 4.906, 11.422], [9.362, 0.837, 9.123], [6.872, 1.852, 11.367], [9.636, 0.968, 10.727], [1.942, 5.603, 11.466], [9.172, 5.168, 10.516], [2.011, 4.146, 6.478], [8.614, 8.821, 10.554], [1.316, 8.785, 7.976], [4.153, 4.334, 8.43], [1.559, 2.57, 13.804], [5.995, 3.208, 6.421], [0.04, 7.7, 5.966], [4.352, 5.691, 7.571], [6.978, 5.309, 12.226], [9.33, 7.739, 16.188], [7.597, 3.036, 6.315], [9.241, 5.176, 6.077], [3.46, 9.957, 9.767], [3.099, 2.507, 13.468], [8.185, 4.444, 11.642], [9.753, 3.099, 7.787], [6.553, 8.172, 11.987], [5.626, 4.54, 5.556], [3.855, 8.33, 7.87], [4.02, 8.399, 6.241], [4.667, 7.1, 5.504], [5.421, 1.825, 5.817], [1.115, 1.322, 7.997], [6.043, 9.106, 9.607], [2.792, 3.655, 7.832], [5.012, 0.698, 8.167], [2.661, 8.774, 8.893], [3.067, 4.83, 5.436], [7.481, 3.231, 10.738], [8.626, 5.834, 9.132], [5.579, -0.234, 19.652], [7.174, 9.996, 17.657], [1.999, 1.456, 23.321], [1.017, 10.064, 14.329], [3.826, 9.053, 19.135], [7.444, 2.103, 18.046], [7.249, 7.853, 22.894], [1.997, 5.267, 21.798], [0.249, 7.854, 22.896], [0.249, 2.603, 22.896], [7.249, 6.38, 21.506], [8.98, -0.323, 19.618], [0.248, 9.105, 21.311], [0.352, 9.787, 17.744], [0.249, 1.132, 21.506], [5.5, 6.708, 23.32], [0.249, 3.855, 21.313], [5.202, 4.17, 16.067], [8.997, 9.147, 23.267], [1.697, 7.605, 16.19], [2.072, 5.011, 19.704], [2.106, 2.614, 19.041], [8.998, 1.456, 23.32], [9.48, 0.194, 15.916], [3.749, 7.853, 22.897], [7.248, 1.13, 21.506], [5.548, 1.105, 18.056], [5.498, 5.267, 21.798], [6.67, 7.792, 14.503], [5.401, 2.518, 19.604], [5.454, 5.066, 19.675], [6.944, 10.238, 13.709], [1.998, 6.706, 23.322], [5.491, 7.775, 19.659], [5.498, 0.018, 21.795], [8.998, 6.706, 23.321], [9.166, 7.591, 19.072], [2.122, 7.702, 18.936], [3.746, 3.853, 21.315], [0.354, 8.648, 19.35], [7.248, 9.104, 21.31], [0.346, 1.496, 15.026], [3.747, 9.103, 21.312], [3.547, 0.975, 13.097], [1.996, 9.148, 23.27], [1.998, 0.018, 21.796], [0.249, 6.381, 21.507], [8.999, 0.018, 21.795], [5.498, 1.457, 23.32], [5.498, 3.899, 23.272], [3.662, 0.25, 18.026], [8.888, 4.698, 19.429], [7.248, 2.602, 22.896], [3.749, 1.131, 21.507], [0.361, 5.448, 17.713], [3.748, 6.379, 21.51], [7.246, 3.854, 21.313], [1.996, 3.898, 23.273], [8.981, 0.73, 17.805], [8.999, 5.267, 21.797], [7.03, 3.737, 19.18], [6.634, 4.818, 17.423], [4.845, 5.633, 14.717], [0.282, 8.936, 15.905], [3.742, 3.792, 19.147], [8.998, 3.896, 23.269], [1.9, -0.277, 19.709], [7.319, 8.708, 19.221], [5.499, 9.148, 23.269], [0.368, 3.918, 19.143], [8.826, 6.217, 17.245], [3.749, 2.602, 22.897], [1.516, 1.452, 16.499], [4.432, 9.177, 14.387], [5.578, 0.568, 16.049], [5.383, 6.524, 18.154], [9.317, 2.727, 15.239], [7.093, 7.382, 17.572], [5.967, 9.026, 16.119], [3.679, 5.348, 17.503], [4.814, 7.264, 13.561], [4.493, 2.861, 17.373], [0.332, 7.688, 11.66], [2.76, 9.682, 13.52], [5.409, 0.865, 14.144], [4.561, 8.273, 17.334], [5.586, 4.279, 13.138], [2.033, 6.388, 17.531], [10.132, 2.188, 18.463], [6.139, 2.279, 12.726], [1.933, 0.972, 18.21], [6.823, 3.743, 14.805]]}, "run_times": ["melt and quench of 2 cells with the learned potential PET-MAD, 64 runs (164 atoms): 4,152 to 5,146 s each on 4 vCPUs (AMD EPYC).", "r²SCAN relaxation, 127 runs (164 atoms): 97 to 1,127 s each on 16 vCPUs (AMD EPYC, Intel Xeon).", "HSE06 single point, 4 runs (164 atoms): 407 to 981 s each on 16 vCPUs (AMD EPYC, Intel Xeon)."]}